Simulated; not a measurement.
{"formula": "Mg3Ru2ZnSn3", "space_group": "P-62m", "property": "band gap", "method": {"name": "HSE06, without phonons or spin–orbit coupling", "program": "dft", "known_error": "In our tests HSE06 closed several narrow gaps, of up to 0.3 eV, and an optical one of 0.75 eV. A zero can also be false where the real crystal has a lower symmetry."}, "structure": {"cell": {"a": 7.458, "c": 3.332}, "sites": [["Mg", "3f", 0.2784, 0, 0], ["Ru", "2c", "1/3", "2/3", 0], ["Zn", "1b", 0, 0, 0.5], ["Sn", "3g", 0.615, 0, 0.5]], "relaxed_in": "r²SCAN", "starting_structure": "a calculated one from the Alexandria database"}, "values": {"band_gap_eV": 0.0, "band_gap_with_spin_orbit_eV": null}, "ground_state": {"method": "r²SCAN", "program": "dft", "energy_above_hull_meV_per_atom": 127, "band_gap_eV": 0.0, "band_gap_with_spin_orbit_eV": 0.0, "magnetic_order": "none"}, "notes_on_the_results": {"notes": ["HSE06 with spin–orbit coupling wasn't run, since so plain a metal would have no gap with it either."]}, "run_times": {"this_property": ["HSE06 single point with band energies (9 atoms, 128 k-points, bands at 7 k-points): 44 s on 16 vCPUs (AMD EPYC)."]}}